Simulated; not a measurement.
{"formula": "Ce3CBi", "space_group": "Pm-3m", "property": "magnetic ground state among collinear orders", "method": {"name": "r²SCAN", "program": "dft", "known_error": "On compounds of Ce, Yb and the actinides in our tests, it told rightly whether a magnet has a net moment or is an antiferromagnet in 29 of 41, and gave moments to 30 of 43 that have no magnetic order. Its competing phases and elements may have used any of our builds. Put on one zero, their energies agreed within 0.13 meV per atom in nine of ten, but about one magnetic run in fifty ended in another state."}, "notes": ["The moments are spins alone, and a site's is that within a sphere whose radius is about 0.4 of its atom's shortest bond.", "The values with spin–orbit coupling rest on a further run, with no atom moved and the spins started along c. All the others leave it out. A small change in Ce's spin doesn't show that the coupling matters little.", "The polarisation is averaged over about 0.1 eV.", "r²SCAN leaves the 4f electron of trivalent Ce at the Fermi level, which can make an insulator a metal. A partly filled 4f shell has several states in r²SCAN, and a calculation can end in one that is up to 0.1 eV per atom above the lowest.", "r²SCAN can give a metal moments that are too large, or that the real one lacks, and can choose the wrong order.", "The moment on Ce is the spin alone, without the orbital moment, which opposes the spin and is usually larger."], "caution": "Some of these results are doubtful; see the notes after them.", "structure": {"cell": {"a": 5.067}, "sites": [["Ce", "3c", 0, 0.5, 0.5], ["C", "1b", 0.5, 0.5, 0.5], ["Bi", "1a", 0, 0, 0]], "relaxed_in": "r²SCAN", "starting_structure": "a calculated one from the Alexandria database"}, "values": {"magnetic_order": "ferromagnetic", "kind_of_order_is_decided_in_this_method": false, "net_moment_μB_per_formula_unit": 3.18, "magnetisation_T": 0.28, "site_moments_μB": {"Ce": 0.86, "C": -0.11, "Bi": -0.04}, "spin_polarisation_at_fermi_level_percent": 50, "with_spin_orbit": {"sizes_of_spin_moments_μB": {"Ce": 0.78}, "net_spin_moment_μB_per_formula_unit": 2.7}, "without_it_on_the_same_k_points": {"sizes_of_spin_moments_μB": {"Ce": 0.79}, "net_spin_moment_μB_per_formula_unit": 2.74}, "list_of_orders": [{"order": "spins opposed in half of the Ce–Ce pairs at 3.58 Å", "energy_meV_per_magnetic_atom": -0.2}, {"order": "parallel spins", "energy_meV_per_magnetic_atom": 0}, {"order": "spins opposed in 1/3 of the Ce–Ce pairs at 3.58 Å", "energy_meV_per_magnetic_atom": 5.4}, {"order": "spins opposed in 2/3 of the Ce–Ce pairs at 3.58 Å", "energy_meV_per_magnetic_atom": 7.2}]}, "ground_state": {"method": "r²SCAN", "program": "dft", "energy_above_hull_meV_per_atom": 5}, "notes_on_the_results": {"notes": ["By their coarse meshes of k-points, the list's energies can be several meV off.", "The magnetic order is undecided, since the lowest states are too close to rank with confidence. One of them has opposed spins and no net moment, and the values are for another.", "This is the lowest state found from six collinear starts. The list's distances and energies, per Ce, are from rougher runs with fewer k-points, on the structure relaxed from parallel spins. With the two compared states relaxed and with the full k-points, the best other state lies 1.5 meV per Ce higher. The list leaves out the state without moments, which lies at +144."]}}